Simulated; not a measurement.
{"formula": "CoMnGaO4", "space_group": "P4_122", "property": "refractive index and optical absorption", "method": {"name": "r²SCAN+U by independent particles, moved to HSE06's gap, without excitons, local fields, phonons or spin–orbit coupling", "program": "dft", "known_error": "In our test on pyrite, in which so large a shift was set by d levels, this method put the edge of absorption over 1 eV too high."}, "notes": ["In a magnet one shift for all transitions is crude, and those within an ion's own shell, which colour many such crystals, are missing. Its magnetic order, with its orbitals, has less symmetry than the given structure, and so adds to any difference between polarisations. Domains, or warmth, would average that part out.", "The onsets share the error of HSE06's gap. In our tests on 44 magnetic insulators of 3d metals, HSE06 missed the measured gap, mostly an edge of absorption, by 0.7 eV on average, and was usually too wide.", "The remaining notes are on the crystal's structure and ground state.", "In our tests on oxides, the gap in r²SCAN with a U missed measured ones by 0.5 eV on average, and was about as often too wide as too narrow.", "r²SCAN+U can choose the wrong magnetic order, or give one to a crystal that really has none."], "caution": "Some of these results are doubtful; see the notes after them.", "values": {"refractive_index_at_long_wavelengths": 2.15, "electronic_permittivity": 4.61, "refractive_index_at_589_nm": 2.24, "birefringence_at_long_wavelengths": 0.003, "birefringence_at_589_nm": 0.003, "abbe_number": 15, "onset_of_direct_absorption_at_1_per_μm_eV": 3.48, "onset_above_band_gap_eV": 0.2, "onset_of_direct_absorption_at_10_per_μm_eV": 3.61, "direct_absorption_at_589_nm_per_μm": 0, "efficiency_of_an_ideal_solar_cell_0.5_μm_thick_by_direct_absorption_percent": 1.3}, "structure": {"cell": {"a": 5.883, "c": 8.322}, "sites": [["Co", "4a", 0, 0.246, 0], ["Mn", "4c", 0.2478, 0.2478, 0.375], ["Ga", "4b", 0.5, 0.2457, 0], ["O", "8d", 0.0275, 0.2441, 0.7683], ["O", "8d", 0.2443, 0.4674, 0.9887]], "relaxed_in": "r²SCAN+U (U = 2.3 eV on Co and 1.7 eV on Mn)", "starting_structure": "a calculated one from the Open Quantum Materials Database"}, "ground_state": {"method": "r²SCAN+U", "program": "dft", "energy_above_hull_meV_per_atom": 65, "magnetic_order": "antiferromagnetic"}, "notes_on_the_results": {"notes": ["The shift to HSE06's gap, of 1.11 eV, is probably set by d or f levels. It would then be false for the other transitions, and this spectrum far from the real one.", "Every transition is moved up by 1.11 eV, which makes the least direct gap 3.37 eV, as in HSE06. The band gap in HSE06 is 3.28 eV, and without phonons nothing is absorbed between the two.", "The transition across r²SCAN+U's least direct gap is forbidden or nearly so: its Kane energy 2|p|²/m is under 0.01 eV. The first transition at that point whose mean Kane energy is 1 eV or more lies 2.33 eV higher.", "Some polarisation reaches 1 per μm at 3.46 eV, and at 3.55 eV all of them do, a spread of 0.09 eV. By axis, it is first reached at 3.46 eV across c and 3.55 eV along c.", "Up to 10 eV, the mean ε₂, smoothed by 0.1 eV, has peaks of 4.3 at 4.1 eV, 3.1 at 5.2 eV and 4.8 at 6.8 eV.", "The order of its spins splits polarisations that the given structure makes alike, so the spread of the onsets is unsure, and the birefringence may owe something to that order.", "If this gap lies between the filled and the empty d levels of Co, HSE06 may overstate it, since in pyrite it sets such levels over 1 eV farther apart than GW does (Zhang and Jiang, 2021, Front. Chem. 9, 747972). The onsets would then be too high, and the index too low."]}, "run_times": {"this_property": ["HSE06 single point with band energies (56 atoms, 12 k-points, bands at 7 k-points, spin-polarised): 5.9 min on 32 vCPUs (Intel Xeon).", "r²SCAN+U single point with independent-particle optics (56 atoms, 96 k-points, 494 bands, k·p interpolation between the k-points, spin-polarised): 18 min on 16 vCPUs (Intel Xeon).", "r²SCAN+U single point with independent-particle optics (56 atoms, 96 k-points, 1 k-point for the optics, 153 empty bands, spin-polarised): 30 min on 16 vCPUs (Intel Xeon).", "Together these used 16 vCPU-hours."]}}